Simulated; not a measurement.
{"formula": "MgPd4Al3", "space_group": "P4/mmm", "property": "plasma frequency and Fermi velocity", "method": {"name": "r²SCAN", "program": "The DFT code and BoltzTraP2 26.3.1", "known_error": "In our tests on 28 metals, its plasma frequencies missed the measured ones by 13% in the median and were mostly too high, most of all in the magnets Fe and FeSn, at 1.7 and 2.6 times the measured."}, "notes": ["BoltzTraP2 interpolated the bands from 1056 irreducible k-points. The sums over the Fermi surface are at 300 K, without spin–orbit coupling. The plasma frequency is Drude's, unscreened. All electrons are taken to have one mean free path λ, which isn't calculated. Correlations that make electrons heavier are left out."], "structure": {"cell": {"a": 4.334, "c": 6.186}, "sites": [["Mg", "1a", 0, 0, 0], ["Pd", "4i", 0, 0.5, 0.2596], ["Al", "1b", 0, 0, 0.5], ["Al", "1c", 0.5, 0.5, 0], ["Al", "1d", 0.5, 0.5, 0.5]], "relaxed_in": "r²SCAN", "starting_structure": "a calculated one from the Alexandria database"}, "values": {"plasma_frequency_eV": 7.69, "rms_fermi_velocity_1e5_m_per_s": 10.0, "resistivity_times_mean_free_path_1e-16_ohm_m2": 8.55, "lowest_plasma_frequency_eV": 7.49, "highest_plasma_frequency_eV": 7.79, "resistivity_times_mean_free_path_along_best_axis_1e-16_ohm_m2": 8.28, "resistivity_times_mean_free_path_along_worst_axis_1e-16_ohm_m2": 9.14}, "ground_state": {"method": "r²SCAN", "program": "dft", "energy_above_hull_meV_per_atom": 12, "magnetic_order": "none"}, "notes_on_the_results": {"notes": ["The plasma frequency is 7.79 eV in the ab plane and 7.49 along c, with a root mean square of 7.69. On their own k-mesh, these sums have 0.33 states per eV and atom at the Fermi level.", "The resistivity times λ is 8.28 × 10⁻¹⁶ Ω m² in the ab plane and 9.14 along c, with a harmonic mean of 8.55."]}, "run_times": {"this_property": ["r²SCAN single point with band energies, 2 runs (8 atoms, 392 k-points): 13 s (bands at 75 k-points) and 14 s (bands at 168 k-points) on 4 vCPUs (AMD EPYC).", "r²SCAN single point with band energies, 5 runs (8 atoms, 392 k-points): from 7 s (bands at 320 k-points) to 11 s (bands at 1,056 k-points) on 16 vCPUs (AMD EPYC), summing to 46 s.", "BoltzTraP2, band interpolation and Boltzmann transport, 4 runs (8 atoms, 6 bands): from 11 s (168 irreducible k-points) to 20 s (1,056 irreducible k-points) on 4 vCPUs (AMD EPYC), summing to 58 s.", "Together these used 18 vCPU-minutes."]}}